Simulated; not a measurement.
{"formula": "KCu2TaSe4", "space_group": "Ama2", "property": "electric field gradients and quadrupole couplings", "method": {"name": "r²SCAN+rVV10", "program": "dft", "known_error": "In our tests on 74 crystals, 83 quadrupole couplings of various elements lay typically 10% from the measured ones, and within 25% four times in five, though small ones can be far off."}, "notes": ["The gradients are for atoms at rest. Vzz is the tensor's principal value of largest size. A coupling is the size of eQVzz/h, for the isotope's tabulated quadrupole moment Q (Stone, IAEA, INDC(NDS)-0833, 2021). A site's number counts its element's sites in the structure's order.", "Spin–orbit coupling is left out, which can move the gradients at and beside Ta. In our tests it moved some heavy elements' by next to nothing, and Bi's in Bi₂Se₃ by over half.", "The remaining notes are on the crystal's structure and ground state.", "r²SCAN+rVV10 puts Cu's and Ag's filled d levels too high, so such a compound's gap is typically 0.6 to 1.1 eV too narrow, and can close."], "caution": "Some of these results are doubtful; see the notes after them.", "structure": {"cell": {"a": 7.635, "b": 18.838, "c": 5.633}, "sites": [["K", "4b", 0.25, 0.1825, 0], ["Cu", "4a", 0, 0, 0.2606], ["Cu", "4b", 0.25, 0.3926, 0.243], ["Ta", "4b", 0.25, 0.3902, 0.743], ["Se", "4b", 0.25, 0.2871, 0.492], ["Se", "4b", 0.25, 0.4972, 0.4941], ["Se", "8c", 0.0084, 0.1081, 0.4924]], "relaxed_in": "r²SCAN+rVV10", "starting_structure": "a measured one from the Crystallography Open Database"}, "values": {"sites": {"K": {"Vzz_1e21_V_per_m2": -0.58, "asymmetry": 0.09, "isotope": "39K", "quadrupole_coupling_size_MHz": 0.839, "highest_NQR_line_MHz": 0.42}, "Cu1": {"Vzz_1e21_V_per_m2": 1.34, "asymmetry": 0.99, "isotope": "63Cu", "quadrupole_coupling_size_MHz": 7.14, "highest_NQR_line_MHz": 4.12}, "Cu2": {"Vzz_1e21_V_per_m2": -1.69, "asymmetry": 0.41, "Vzz_axis": "at 56° to its shortest bond (to Se)", "isotope": "63Cu", "quadrupole_coupling_size_MHz": 8.98, "highest_NQR_line_MHz": 4.61}, "Ta": {"Vzz_1e21_V_per_m2": -6.51, "asymmetry": 0.16, "isotope": "181Ta", "quadrupole_coupling_size_MHz": 499, "highest_NQR_line_MHz": 107}, "Se1": {"Vzz_1e21_V_per_m2": 11.0, "asymmetry": 0.02}, "Se2": {"Vzz_1e21_V_per_m2": -4.36, "asymmetry": 0.67}, "Se3": {"Vzz_1e21_V_per_m2": 9.84, "asymmetry": 0.49}}}, "ground_state": {"method": "r²SCAN+rVV10", "program": "dft", "energy_above_hull_meV_per_atom": 0, "magnetic_order": "none"}, "notes_on_the_results": {"notes": ["By Löwdin's projections, Cu1's d orbitals hold 9.74 electrons, and dxy + dx²−y² − (dxz + dyz)/2 − dz² is −0.02, with z along the axis of Vzz; Cu2's d orbitals hold 9.75 electrons, and dxy + dx²−y² − (dxz + dyz)/2 − dz² is +0.03, with z along the axis of Vzz. These counts move charge from anions to cations, so they compare only between sites with like neighbours, and to about 0.03 electron. A positive imbalance makes Vzz more positive, but uneven p orbitals, which aren't counted, often outweigh it.", "Where the asymmetry is near 1, Vzz's sign and axis say little."]}, "run_times": {"this_property": ["r²SCAN+rVV10 single point with electric field gradients (16 atoms, 120 k-points): 25 s on 16 vCPUs (AMD EPYC).", "r²SCAN+rVV10 single point (16 atoms, 120 k-points): 36 s on 16 vCPUs (AMD EPYC).", "Together these used 16 vCPU-minutes."]}}